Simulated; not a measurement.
{"formula": "C13H18N2O2S", "space_group": "P-1", "property": "spin–orbit splittings at the band edges", "method": {"name": "r²SCAN with spin–orbit coupling", "program": "dft", "known_error": "In our tests on 11 semiconductors with no atom heavier than tellurium, r²SCAN's split-off energies were typically 5% under the measured ones (in Carrier and Wei, arXiv:cond-mat/0403409), while its gaps are usually too narrow, and its spin splittings have had only one test against measurement (Sakano et al., arXiv:1205.3005)."}, "notes": ["The bands, and so the gap, were made self-consistent with spin–orbit coupling, with no atom moved.", "The crystal has an inversion, which with time reversal keeps every level twofold, so no band's spins are split.", "Coordinates of k are in the reciprocal axes of the conventional cell.", "The remaining notes are on the crystal's structure and ground state.", "In a crystal of molecules, the gap in r²SCAN+rVV10 was typically 35 to 45% narrower than by G₀W₀ in our tests."], "values": {"r²SCAN_gap_without_the_coupling_eV": 3.76, "r²SCAN_gap_with_the_coupling_eV": 3.76, "valence_top_at": "zone-boundary point k = (0.5, 0, 0)", "conduction_bottom_at": "zone-boundary point k = (0.5, 0, 0)", "valence_spin_splitting_meV": 0, "valence_spin_splitting_coefficient_α_eV_Å": 0, "conduction_spin_splitting_meV": 0, "conduction_spin_splitting_coefficient_α_eV_Å": 0}, "structure": {"cell": {"a": 6.037, "b": 9.838, "c": 10.847, "alpha": 76.83, "beta": 81.11, "gamma": 86.76}, "sites": [["C", "2i", 0.0363, 0.0762, 0.2135], ["C", "2i", 0.0997, 0.7905, 0.8008], ["C", "2i", 0.1012, 0.2879, 0.9736], ["C", "2i", 0.1247, 0.7249, 0.9404], ["C", "2i", 0.2177, 0.1454, 0.9812], ["C", "2i", 0.2463, 0.0748, 0.1191], ["C", "2i", 0.2552, 0.4092, 0.6028], ["C", "2i", 0.3547, 0.4895, 0.6679], ["C", "2i", 0.356, 0.2824, 0.587], ["C", "2i", 0.3506, 0.684, 0.2986], ["C", "2i", 0.3491, 0.4732, 0.2043], ["C", "2i", 0.4458, 0.7646, 0.3651], ["C", "2i", 0.4493, 0.5568, 0.2804], ["H", "2i", 0.0106, 0.7184, 0.7632], ["H", "2i", 0.0808, 0.3351, 0.8745], ["H", "2i", 0.1026, 0.4447, 0.5635], ["H", "2i", 0.1188, 0.08, 0.9419], ["H", "2i", 0.2074, 0.6224, 0.9448], ["H", "2i", 0.2074, 0.3578, 0.0037], ["H", "2i", 0.167, 0.487, 0.2144], ["H", "2i", 0.235, 0.7886, 0.9749], ["H", "2i", 0.1953, 0.721, 0.2621], ["H", "2i", 0.2643, 0.8038, 0.7424], ["H", "2i", 0.2999, 0.9586, 0.6046], ["H", "2i", 0.2798, 0.5901, 0.677], ["H", "2i", 0.3099, 0.9675, 0.1275], ["H", "2i", 0.3813, 0.1559, 0.9211], ["H", "2i", 0.3721, 0.132, 0.1496], ["H", "2i", 0.3633, 0.8617, 0.3797], ["H", "2i", 0.4138, 0.508, 0.1025], ["H", "2i", 0.3902, 0.3622, 0.2331], ["O", "2i", 0.0384, 0.2521, 0.4608], ["O", "2i", 0.4119, 0.1421, 0.4065], ["N", "2i", -0.0018, 0.0335, 0.6964], ["N", "2i", 0.1709, 0.0307, 0.5982], ["S", "2i", 0.2378, 0.1809, 0.501]], "relaxed_in": "r²SCAN+rVV10", "starting_structure": "a measured one from the Crystallography Open Database"}, "ground_state": {"method": "r²SCAN+rVV10", "program": "dft", "energy_above_hull_meV_per_atom": 195, "magnetic_order": "none"}, "notes_on_the_results": {"notes": ["Without the coupling, neither edge is a threefold level that lies clear of the other bands, so no split-off energy is given.", "The remaining notes are on the crystal's structure and ground state.", "Its volume ends 6% smaller than in the measured structure from which it began. The calculation leaves out thermal and zero-point expansion."]}, "run_times": {"this_property": ["r²SCAN single point, 2 runs (72 atoms): 12 s (16 k-points) and 16 s (72 k-points) on 16 vCPUs.", "r²SCAN single point with band energies, 2 runs (72 atoms, 16 k-points): 10 s (bands at 38 k-points) and 48 s (bands at 78 k-points) on 16 vCPUs.", "r²SCAN+SOC single point with band energies (72 atoms, 16 k-points, with a search for the band edges over many further k-points): 18 s on 16 vCPUs (AMD EPYC).", "Together these used 28 vCPU-minutes."]}}